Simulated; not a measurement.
{"formula": "Ag2HP3O9", "space_group": "P-1", "property": "refractive index and optical absorption", "method": {"name": "r²SCAN by independent particles, moved to HSE06's gap, without excitons, local fields, phonons or spin–orbit coupling", "program": "dft", "known_error": "In our tests on 54 crystals with direct gaps over 1.2 eV, it missed the refractive index measured below the gap by 3% on average, while Abbe numbers were about a quarter too high, and absorption near the edge was often only half the measured."}, "notes": ["The onsets share the error of HSE06's gap. In our tests on 80 compounds of Cu or Ag, HSE06 missed the measured gap by 0.35 eV on average, and was usually too narrow.", "The remaining notes are on the crystal's structure and ground state.", "r²SCAN puts Cu's and Ag's filled d levels too high, so such a compound's gap is typically 0.8 to 1.5 eV too narrow, and can close."], "caution": "The crystal's structure or ground state is in some doubt; see the notes after the results.", "structure": {"cell": {"a": 6.727, "b": 7.313, "c": 7.587, "alpha": 88.92, "beta": 101.54, "gamma": 88.13}, "sites": [["Ag", "2i", 0.0605, 0.1198, 0.3673], ["Ag", "2i", 0.3952, 0.8681, 0.6107], ["H", "2i", 0.2958, 0.4434, 0.2641], ["P", "2i", 0.0381, 0.6347, 0.2467], ["P", "2i", 0.2718, 0.8782, 0.058], ["P", "2i", 0.3971, 0.3578, 0.7361], ["O", "2i", 0.0949, 0.7288, 0.4197], ["O", "2i", 0.0874, 0.7478, 0.0824], ["O", "2i", 0.138, 0.4426, 0.2415], ["O", "2i", 0.1943, 0.3993, 0.8147], ["O", "2i", 0.228, 0.9375, 0.8656], ["O", "2i", 0.2991, 0.0155, 0.2027], ["O", "2i", 0.3574, 0.2276, 0.5859], ["O", "2i", 0.4638, 0.7369, 0.0874], ["O", "2i", 0.4834, 0.539, 0.7074]], "relaxed_in": "r²SCAN", "starting_structure": "a guess, made by putting other elements into another crystal's structure, and relaxing or resizing it with learned potentials"}, "values": {"refractive_index_at_long_wavelengths": 1.69, "electronic_permittivity": 2.86, "refractive_index_at_589_nm": 1.71, "refractive_index_at_589_nm_by_polarisation": {"at 39° from b": 1.7, "at 42° from a": 1.71, "at 48° from c": 1.72}, "birefringence_at_long_wavelengths": 0.024, "birefringence_at_589_nm": 0.024, "abbe_number": 54, "onset_of_direct_absorption_at_1_per_μm_eV": 4.65, "onset_above_band_gap_eV": 0.71, "onset_of_direct_absorption_at_10_per_μm_eV": 6.72, "direct_absorption_at_589_nm_per_μm": 0, "efficiency_of_an_ideal_solar_cell_0.5_μm_thick_by_direct_absorption_percent": 0.0}, "ground_state": {"method": "r²SCAN", "program": "dft", "energy_above_hull_meV_per_atom": 7, "magnetic_order": "none"}, "notes_on_the_results": {"notes": ["Every transition is moved up by 1.36 eV, which makes the least direct gap 3.99 eV, as in HSE06. The band gap in HSE06 is 3.94 eV, and without phonons nothing is absorbed between the two.", "The transition across r²SCAN's least direct gap, at Γ, is forbidden or nearly so: its Kane energy 2|p|²/m is under 0.01 eV. No transition at that point up to 3.0 eV higher has a mean Kane energy of 1 eV.", "Direct absorption that is under 1 per μm, but can still matter in a thick piece, begins at the least direct gap of 3.99 eV.", "Some polarisation reaches 1 per μm at 4.50 eV, and at 4.90 eV all of them do, a spread of 0.40 eV. The first polarisation lies at 20° from c and the last nearly perpendicular to the bc plane, 73° apart.", "Up to 11 eV, the mean ε₂, smoothed by 0.1 eV, has a peak of 0.44 at 5.4 eV.", "The remaining notes are on the crystal's structure and ground state.", "The crystal's relaxation moved far from the starting structure."]}, "run_times": {"this_property": ["HSE06 single point with band energies (30 atoms, 24 k-points, bands at 4 k-points): 66 s on 16 vCPUs (Intel Xeon).", "r²SCAN single point with independent-particle optics (30 atoms, 48 k-points, 191 bands, k·p interpolation between the k-points): 64 s on 16 vCPUs (Intel Xeon).", "r²SCAN single point with independent-particle optics (30 atoms, 48 k-points, 1 k-point for the optics, 45 empty bands): 27 s on 16 vCPUs (Intel Xeon).", "Together these used 42 vCPU-minutes."]}}